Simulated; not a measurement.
{"formula": "Pb2Sb2O7", "space_group": "Fd-3m", "property": "relaxed structure and formation energy", "method": {"name": "r²SCAN", "program": "dft", "known_error": "On oxides and halides in our tests, it missed measured formation enthalpies by 0.07 eV per atom and volumes by 1% on average. Its competing phases and elements may have used any of our builds. Put on one zero, their energies agreed within 0.13 meV per atom in nine of ten, but about one magnetic run in fifty ended in another state."}, "notes": ["A learned potential took the relaxation's first steps, and DFT finished it. No distortion of lower symmetry was looked for, except any that an order of spins or orbitals brings, so the crystal may be unstable against one.", "The values with spin–orbit coupling rest on a further run, with no atom moved and the spins started along c. All the others leave it out. In our tests on four compounds of Pb, formation energies lay 0.12 eV per atom below measured enthalpies on average without the coupling, and 0.03 below with it.", "The hull is built from a list of measured and predicted phases of these elements, in the same method. Most of those were relaxed by a learned potential and then loosely by DFT, which in a few left the potential's cell as it was.", "Without spin–orbit coupling, which lowers free atoms of Tl, Pb, Bi and Po, the cohesive energy is too high.", "The states at the Fermi level are averaged over about 0.1 eV.", "A label such as O1 counts that element's sites, in the structure's order.", "The formation energy is relative to fcc Pb, rhombohedral Sb and O₂ molecules.", "The relaxed crystal is itself among the listed phases, one from the Materials Project.", "Without a U, r²SCAN can turn an insulating oxide or halide with moments into a metal.", "r²SCAN can give a metal moments that are too large, or that the real one lacks, and can choose the wrong order."], "caution": "Some of these results are doubtful; see the notes after them.", "structure": {"origin_choice": 2, "cell": {"a": 10.714}, "sites": [["Pb", "16c", 0, 0, 0], ["Sb", "16d", 0.5, 0.5, 0.5], ["O", "8a", 0.125, 0.125, 0.125], ["O", "48f", 0.4346, 0.125, 0.125]], "relaxed_in": "r²SCAN", "before_relaxation": {"source": "a calculated one from the Materials Project", "space_group": "Fd-3m", "origin_choice": 2, "cell": {"a": 10.856}, "sites": [["Pb", "16c", 0, 0, 0], ["Sb", "16d", 0.5, 0.5, 0.5], ["O", "8a", 0.125, 0.125, 0.125], ["O", "48f", 0.4327, 0.125, 0.125]]}}, "values": {"formation_energy_eV_per_atom": -1.415, "energy_above_hull_meV_per_atom": 93, "cohesive_energy_eV_per_atom": 4.2, "band_gap_eV": 0.0, "states_at_fermi_level_per_eV_per_atom": 0.37, "unenhanced_sommerfeld_coefficient_mJ_per_K2_per_mol_of_atoms": 0.86, "density_g_per_cm3": 8.32, "volume_Å3_per_atom": 13.98, "magnetic_order": "ferromagnetic", "kind_of_order_is_decided_in_this_method": false, "net_moment_μB_per_formula_unit": 0.18, "formation_energy_with_spin_orbit_eV_per_atom": -1.348, "band_gap_with_spin_orbit_eV": 0.0, "states_at_fermi_level_with_spin_orbit_per_eV_per_atom": 0.35, "dimensions_of_bonding": 3, "is_polar": false, "nearest_neighbours_Å": {"Sb–O": 2.02, "Pb–O": 2.32}, "neighbours": {"Pb": "8 O (2 at 2.32 and 6 at 2.74 Å, the nearest two 180° apart)", "Sb": "6 O at 2.02 Å [SbO₆ octahedron]", "O1": "4 Pb at 2.32 Å", "O2": "2 Sb at 2.02 Å (139° apart) and 2 Pb at 2.74 Å"}, "shortest_distances_of_other_pairs_Å": {"Pb–Pb": 3.79, "Pb–Sb": 3.79, "Sb–Sb": 3.79}, "lowest_mixture_of_other_formulas": [{"formula": "Pb14Sb10O39", "space_group": "Amm2", "share_of_atoms": 0.636, "formation_energy_eV_per_atom": -1.483, "structure_is_by_analogy": true}, {"formula": "PbSb2O6", "space_group": "P-31m", "share_of_atoms": 0.364, "formation_energy_eV_per_atom": -1.552, "structure_is_from": "the Materials Project"}], "energy_above_that_mixture_meV_per_atom": 93}, "measured": ["Measured: volume 12.78 Å³/atom (diffraction)."], "notes_on_the_results": {"notes": ["Through its 8 O, Pb shares edges with 6 Pb and 6 Sb. Through its 6 O, Sb shares edges with 6 Pb, and corners with 6 Sb (Sb–O–Sb 139°).", "Another structure of this formula, one from the Materials Project in space group Ima2, lies 90 meV per atom below the crystal. That structure has a formation energy of −1.505 eV per atom and 14.1 Å³ per atom, and is listed with 22 atoms in its primitive cell. On its own mesh of k-points, that structure's gap is 2.5 eV in r²SCAN. The Materials Project or the COD lists a sample in that space group.", "The magnetic order is undecided, since no order with opposed spins was tried."]}, "run_times": {"relaxation_and_ground_state": ["The learned potential PET-MAD, first guess at the structure, which DFT may not use (22 atoms): 17 s on 4 vCPUs (AMD EPYC).", "r²SCAN single point, 5 runs (22 atoms): from 9 s (5×5×5 k-mesh, light settings) to 17 s (7×7×7 k-mesh) on 4 vCPUs (AMD EPYC), summing to 68 s.", "r²SCAN single point (22 atoms, 7×7×7 k-mesh, spin-polarised): 14 s on 16 vCPUs (AMD EPYC).", "r²SCAN relaxation (22 atoms, 5×5×5 k-mesh, spin-polarised, 5 steps): 13 s on 16 vCPUs (AMD EPYC).", "r²SCAN single point with band energies (22 atoms, 7×7×7 k-mesh, bands at 47 k-points, spin-polarised): 19 s on 16 vCPUs (AMD EPYC).", "r²SCAN single point with density of states (22 atoms, 4×4×4 k-mesh, 8×8×8 k-mesh for the density of states, spin-polarised): 10 s on 16 vCPUs (AMD EPYC).", "r²SCAN+SOC single point with density of states (22 atoms, 4×4×4 k-mesh, 8×8×8 k-mesh for the density of states): 49 s on 16 vCPUs (AMD EPYC).", "Together these used 34 vCPU-minutes."]}}